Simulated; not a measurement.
{"step": "RhCl3* + H* → RhCl2* + HCl*", "covered_by": "H*, 24 in the cell, or 15.2 a nm²", "face": "MnP-type RhSi(011)", "about": "Part of a network of reactions for the thermal atomic layer deposition of RhSi on itself. The slab was cut from the crystal at rev-vdW-DF2's lattice (a = 5.570, b = 3.107, c = 6.393 Å), and is 7.0 Å thick, with its lowest 50% of atoms held and Si outermost. In rev-vdW-DF2 it had the lowest surface energy of 38 endings of 9 low-index faces that aren't polar, each in its smallest cell, at chemical potentials midway between those of the film's equilibria with its two neighbouring solids. In rev-vdW-DF2's tests of this slab with Cl, CO and an adatom, a finer k-mesh than the energies' moved an energy of adsorption by up to 0.02 eV (1.2%), and more held layers by 0.05 eV (3.8%), where the percentages are of those energies' mean size. The film is taken to be this form of the crystal, though it may grow in another, or be amorphous.", "method": "Plane-wave PAW DFT in our DFT code. rev-vdW-DF2 made the structures and vibrations, from starts that learned potentials proposed, and r²SCAN+rVV10, optB88-vdW and RPBE are single points on those structures. optB88-vdW is close kin to rev-vdW-DF2, so their agreement shows little. RPBE has no dispersion, so it binds large fragments too weakly, to the slab and to each other. A star marks what is adsorbed. Energies are electronic, with no zero-point energy unless they say so. PET-MAD ran with D3 dispersion. The slab is Rh48Si48, with its lowest 48 atoms held, in a cell of 1.58 nm² by 25 Å, with a dipole correction. Its k-mesh is 2×2 shifted for structures and 2×2 shifted for energies, which are extrapolated from a Gaussian smearing of 0.2 eV. Each energy had a search for lower electronic states. rev-vdW-DF2's also tested for a magnet, and the other methods have spin only where it found one. In a bond or a structure the slab's atoms are marked (s) and the layer's (l), and z is from the slab's highest atom under the layer alone. Atoms count as bonded within 1.22 times the sum of their covalent radii plus 0.1 Å, and hollows of different stacking aren't told apart. Wavenumbers are with the slab held still, so by the reduced mass the stretch of a bond to one of its atoms is too low, by up to about half where that atom is much the lighter. The layer is held still too, so the stretch of a heavy atom's bond to one of its light atoms can be several times too low. The layer's copies are spectators, and whatever the equation names is added to them. Every structure has that same count, which stay whole on the slab but are arranged anew, and its energy is taken against the layer alone, as its own search arranged it, which needn't be the lowest way. What is added can squeeze the spectators into the rest of a small cell, which can cost more than on a wide face at this coverage. Only a metal atom that is added, bare or in a complex, may bond to spectators, and not if one of its ligands is their like. Any other bond to one counts as another species, and so as another step. Whether such a layer would form, or last at a process's temperature, isn't tested here. Each reactant and product is at its lowest found, in a cell of its own with the whole layer. But RhCl3* was sought by landing the free molecule, so a lower form may lie behind a barrier. A path may pass through such a form, and the values still count from the given one.", "the_layer_alone_in_rev-vdW-DF2": {"copies_by_their_bonds": {"H to 1 Rh": 16, "H to 1 Si": 8}}, "search": "The learned potential PET-MAD began 36 scans and 80 guesses with the bonds half made, tried tops in 192 further arrangements of the spectators, and refined the lowest. Another search began from a low pose of RhCl3* that DFT had relaxed. DFT tried only the lowest few paths, and a lower one may exist. Moves between sites, of the spectators too, are taken to be faster than the step.", "known_errors": ["Against 15 barriers of small molecules on Ru, Rh, Ir and NiAl, derived from measurements (three are those of functionals that match molecular beams, one of them RPBE), the mean absolute error was 0.41 eV (46% of the mean size) in rev-vdW-DF2, 0.50 (55%) in r²SCAN+rVV10, 0.35 (39%) in optB88-vdW and 0.16 (18%) in RPBE. On average rev-vdW-DF2 put the 7 from the gas 0.56 eV (77%) too low, the 5 splittings on the surface 0.29 eV (31%) too low and the 3 recombinations 0.28 eV (22%) too high. In rev-vdW-DF2, 29 differences between them of over 0.2 eV (0.87 on average) were 58% off, and 86% had the right sign. So rev-vdW-DF2 missed our pass mark (0.2 eV and 25%, with differences under 50% off and 85% right in sign). RPBE met it. Trends between faces are barely tested. No measured case had a halogen, a precursor or a large ligand, or was on Mo or a silicide.", "In all 26 whole reactions that were checked against tabulated enthalpies (of metal halides, carbonyls and RuO₄), all four methods put the way from the gaseous precursor to the film too far uphill, by a mean 1.6 to 1.9 eV a molecule (47% to 57% of the mean size). Their spread doesn't show this error, and how it's shared among the steps is unknown.", "That check is of clean faces. Among spectators only two values were checked, water's binding among O on Ru and CO's barrier to burning among O on Rh (with 0.44 of a layer, against the measured 0.5), and the mean absolute error was 0.18 eV (20% of the mean size) in rev-vdW-DF2, 0.33 (37%) in r²SCAN+rVV10, 0.18 (21%) in optB88-vdW and 0.27 (30%) in RPBE. These are too few for a pass.", "A lower arrangement may exist. A fragment that is no step's reactant has seldom had such a start.", "Of 161 random states and tops on covered faces, a search twice as long from another seed found one lower by over 0.1 eV for 29 (18%), by 1.12 eV at most, and only a higher one for 25. It found one for 1 of the 2 that had none.", "In 14 random cases with no spin in the narrower cells, VASP's r²SCAN+rVV10 gave the saddles' heights over their two ends within 0.008 eV of this program's on average (1.0% of their mean size), and 0.04 eV at worst."], "outcome": "The top is a saddle that was converged on DFT's forces, with a negative curvature along its mode. DFT relaxations from its two sides gave the structures before and after it. Those could stop at 0.05 eV/Å, so either may be a shelf and no true minimum.", "top_above_the_reactants_eV": {"covered": {"rev-vdW-DF2": 1.22, "r²SCAN+rVV10": 1.48, "optB88-vdW": 1.27, "RPBE": 1.15, "range": "0.33 eV, 26% of their mean size (0.26 eV without RPBE)"}, "clean": {"rev-vdW-DF2": 0.82, "r²SCAN+rVV10": 0.89, "optB88-vdW": 0.93, "RPBE": 0.88}}, "rates": {"about": "By transition-state theory, at kT/h over the highest in free energy of the top and the two sides, with no tunnelling, diffusion or count of equivalent paths. Where two fragments meet, a constant is per site, and is to be multiplied by both coverages. The adsorbate's atoms vibrate harmonically on a rigid slab, with imaginary modes and those under 50 cm⁻¹ raised to that, which understates the entropy of what is loosely bound. They leave out the layer's own vibrations and the entropy of its arrangements. The products apart have no energy here, so no rise to them is counted.", "°C": [200, 300, 400], "forward": {"rev-vdW-DF2_zero_point_change_to_the_top_eV": -0.11, "rev-vdW-DF2_prefactor_over_the_top_at_300_°C_per_s": "9.7e+13", "log10_rate_constant_per_s": {"rev-vdW-DF2": [2.1, 4.3, 5.8], "r²SCAN+rVV10": [-0.6, 2.0, 3.8], "optB88-vdW": [1.6, 3.8, 5.4], "RPBE": [2.9, 4.9, 6.3], "range": [3.5, 2.9, 2.5], "range_without_RPBE": [2.7, 2.3, 2.0]}}}, "in_rev-vdW-DF2": {"apart": {"RhCl3*": "Rh to 1 Rh and 1 Si; Cl to 1 Si; Rh to a spectator's H", "H*": "H to 1 Rh"}, "along_the_path": {"before": {"eV_against_the_top_on_the_structures_mesh": -0.62, "parting_Rh1–Cl4_Å": 2.74, "forming_Cl4–H5_Å": 2.63, "bonded": "Rh to 2 Rh and 2 Si; Cl to 1 Si; H to 1 Rh"}, "top": {"eV_against_the_top_on_the_structures_mesh": 0.0, "parting_Rh1–Cl4_Å": 3.16, "forming_Cl4–H5_Å": 1.53, "bonded": "Rh to 2 Rh and 2 Si; Cl to 1 Si; H to 1 Rh"}, "after": {"eV_against_the_top_on_the_structures_mesh": -0.2, "parting_Rh1–Cl4_Å": 3.8, "forming_Cl4–H5_Å": 1.31, "bonded": "Rh to 2 Rh and 2 Si"}}, "at_the_top": {"bonds_to_the_slab_Å": {"Rh1–Si(s)": [2.26, 2.37], "Rh1–Rh(s)": [2.79, 2.83], "Cl4–Si(s)": [2.65], "H5–Rh(s)": [1.94]}, "own_bonds_Å": {"Rh1–Cl2": 2.28, "Rh1–Cl3": 2.28, "Cl4–H5": 1.53}, "bader_charge_e": -1.11, "bader_charges_e": {"Rh1": -0.07, "Cl2": -0.43, "Cl3": -0.42, "Cl4": -0.41, "H5": 0.22}, "work_function_eV": {"the_layer_alone": 5.16, "with_it": 5.81}, "wavenumbers_cm-1": "495i 37 44 53 67 77 88 119 143 188 294 324 331 631 831", "to_the_nearest_spectators_Å": ["H5–H(l) 1.71", "H5–H(l) 2.85", "Cl3–H(l) 2.93"], "structure_Å": "Rh1 0.00 0.00 1.41; Cl2 -1.56 0.93 2.80; Cl3 0.97 -1.71 2.57; Cl4 2.42 1.81 2.32; H5 3.06 2.28 1.01; Rh(s) -0.90 1.04 -1.07; Rh(s) 1.15 -0.92 -0.96; Si(s) 1.29 1.37 -0.02; Si(s) -1.10 -1.23 -0.12; Rh(s) 3.31 2.56 -0.89; H(l) 4.44 1.70 0.19; H(l) 4.57 4.68 0.77; H(l) -0.17 -3.44 0.50"}}, "doubts": ["Some of these results are doubtful; see the notes after them."], "notes_on_the_results": {"doubts": ["In rev-vdW-DF2 2 of 6 starts of RhCl3* didn't stay as they were. The lowest of those became RhCl2* + Cl*, 0.04 eV above the given state, which may be short-lived.", "In rev-vdW-DF2 1 of 5 starts of RhCl3* on the clean face didn't stay as they were. The lowest of those became RhCl2* + Cl*, 0.15 eV below the given state, which may be short-lived.", "On PET-MAD 79 of 112 starts of RhCl3* on the clean face broke up, so it may split as it lands. Its state is only the lowest that stayed whole.", "On the clean face, past the top the new bond has formed, but the products are still joined. DFT didn't follow the rest of the way, so the barrier may be too low."]}, "run_times": ["a search for a fragment's layers with the learned potential PET-MAD (134 atoms): 4,256 s on 16 vCPUs (AMD EPYC).", "anneals by molecular dynamics, and relaxations with a learned potential, and not DFT (120 atoms): 114 s on one shared H100.", "relaxations with a learned potential, and not DFT (120 atoms): 1 s on one shared H100.", "rev-vdW-DF2 relaxation of a slab in our DFT code, 4 runs (120 atoms): 76 to 136 s each on 16 vCPUs (AMD EPYC).", "rev-vdW-DF2 single point on a slab in our DFT code, with a search for lower electronic states, 4 runs (120 to 125 atoms): 27 to 1,007 s each on 16 vCPUs (AMD EPYC, Intel Xeon).", "a search for a fragment's poses with the learned potential PET-MAD (100 atoms): 780 s on 16 vCPUs (AMD EPYC).", "a search for a step's saddles with the learned potential PET-MAD, 3 runs (101 to 125 atoms): 2,744 to 7,348 s each on 16 vCPUs (AMD EPYC, Intel Xeon).", "a search for a fragment's poses among spectators with the learned potential PET-MAD (124 atoms): 1,540 s on 16 vCPUs (Intel Xeon).", "rev-vdW-DF2 search for a saddle and its ends in our DFT code, with the learned potential PET-MAD choosing the steps, 2 runs (125 atoms): 624 to 2,068 s each on 16 vCPUs (AMD EPYC).", "r²SCAN+rVV10 single point on a slab in our DFT code, with a search for lower electronic states, 2 runs (120 to 125 atoms): 201 to 285 s each on 16 vCPUs (AMD EPYC, Intel Xeon).", "optB88-vdW single point on a slab in our DFT code, with a search for lower electronic states, 2 runs (120 to 125 atoms): 45 to 50 s each on 16 vCPUs (AMD EPYC).", "RPBE single point on a slab in our DFT code, with a search for lower electronic states, 2 runs (120 to 125 atoms): 29 to 65 s each on 16 vCPUs (AMD EPYC, Intel Xeon).", "rev-vdW-DF2 force constants of an adsorbate by finite differences in our DFT code (125 atoms): 994 s on 16 vCPUs (AMD EPYC)."]}